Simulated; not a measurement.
{"series": "Loss of X from SbCl2X as a radical, in the gas", "what_changes": "the ligand X", "about": "These values are gathered from the members' own records, and the series may have further members that aren't given here. A pair of members is compared in the methods that have both. The methods disagree on it if two put it in opposite orders, each by more than any stated margin, and it's otherwise too close to tell if one is within that margin. Signs are counted likewise. A percentage is null where the mean size is within the margin. Agreement between methods doesn't show that they're right.", "quantities": [{"quantity": "the reaction's enthalpy at 298 K, in kJ/mol", "methods_and_checks": ["Single points, in Gaussian bases, on PBE0-D3(BJ) structures, with shared vibrational and spin–orbit terms. CCSD(T) is in a triple-zeta basis, with MP2's correction to quadruple zeta. A member may never have been made. The check that follows covers only the members that are marked as within it. On 36 measured main-group bond enthalpies (nearly all to H, halogens or alkyls, and none of them to Ga or In), ωB97M-V is off by a mean of 10 kJ/mol (3.1%), and passes the marks that were set beforehand."], "members": [{"member": "SbHCl2 (X = H)", "note": "It's within the check.", "ωB97M-V": 255.2, "PBE0-D3(BJ)": 248.2, "r²SCAN-D4": 249.9, "ωB97M(2)": 258.6, "CCSD(T)": 258.8}, {"member": "SbMeCl2 (X = Me)", "note": "It's within the check.", "ωB97M-V": 247.5, "PBE0-D3(BJ)": 243.3, "r²SCAN-D4": 227.7, "ωB97M(2)": 254.2, "CCSD(T)": 247.8}, {"member": "SbEtCl2 (X = Et)", "note": "It's within the check.", "ωB97M-V": 234.4, "PBE0-D3(BJ)": 229.0, "r²SCAN-D4": 212.6, "ωB97M(2)": 243.7, "CCSD(T)": 239.8}, {"member": "Sb(nPr)Cl2 (X = nPr, propyl)", "note": "It's within the check.", "ωB97M-V": 235.9, "PBE0-D3(BJ)": 230.6, "r²SCAN-D4": 214.1, "ωB97M(2)": 245.3, "CCSD(T)": 241.8}, {"member": "Sb(iPr)Cl2 (X = iPr, isopropyl)", "note": "It's within the check.", "ωB97M-V": 223.2, "PBE0-D3(BJ)": 216.0, "r²SCAN-D4": 199.5, "ωB97M(2)": 234.9, "CCSD(T)": 232.7}, {"member": "Sb(iBu)Cl2 (X = iBu, isobutyl)", "note": "It's within the check.", "ωB97M-V": 239.1, "PBE0-D3(BJ)": 233.6, "r²SCAN-D4": 217.1, "ωB97M(2)": 248.7, "CCSD(T)": 244.9}, {"member": "Sb(tBu)Cl2 (X = tBu, tert-butyl)", "note": "It's within the check.", "ωB97M-V": 218.4, "PBE0-D3(BJ)": 208.2, "r²SCAN-D4": 191.8, "ωB97M(2)": 231.8, "CCSD(T)": 230.4}, {"member": "Sb(CF3)Cl2 (X = CF3, trifluoromethyl)", "note": "It's within the check.", "ωB97M-V": 221.9, "PBE0-D3(BJ)": 206.2, "r²SCAN-D4": 202.4, "ωB97M(2)": 223.8, "CCSD(T)": 220.2}, {"member": "Sb(vinyl)Cl2 (X = vinyl, vinyl)", "ωB97M-V": 274.0, "PBE0-D3(BJ)": 268.7, "r²SCAN-D4": 253.2, "ωB97M(2)": 283.0, "CCSD(T)": 276.9}, {"member": "SbPhCl2 (X = Ph)", "ωB97M-V": 284.0, "PBE0-D3(BJ)": 277.2, "r²SCAN-D4": 260.0, "ωB97M(2)": 294.7, "CCSD(T)": 288.5}, {"member": "Sb(SiMe3)Cl2 (X = SiMe3, trimethylsilyl)", "note": "It's within the check.", "ωB97M-V": 250.0, "PBE0-D3(BJ)": 242.6, "r²SCAN-D4": 228.4, "ωB97M(2)": 253.0, "CCSD(T)": 248.9}, {"member": "SbFCl2 (X = F)", "note": "It's within the check.", "ωB97M-V": 449.4, "PBE0-D3(BJ)": 438.9, "r²SCAN-D4": 453.2, "ωB97M(2)": 452.7, "CCSD(T)": 446.0}, {"member": "SbCl2Br (X = Br)", "note": "It's within the check.", "ωB97M-V": 261.0, "PBE0-D3(BJ)": 274.5, "r²SCAN-D4": 277.0, "ωB97M(2)": 273.6, "CCSD(T)": 268.5}, {"member": "SbCl2I (X = I)", "note": "It's within the check.", "ωB97M-V": 194.0, "PBE0-D3(BJ)": 212.8, "r²SCAN-D4": 209.9, "ωB97M(2)": 210.2, "CCSD(T)": 205.8}, {"member": "SbCl2(NCO) (X = NCO, isocyanato)", "ωB97M-V": 322.0, "PBE0-D3(BJ)": 322.9, "r²SCAN-D4": 316.7, "ωB97M(2)": 333.2, "CCSD(T)": 324.5}, {"member": "SbCl2(NH2) (X = NH2, amido)", "ωB97M-V": 281.8, "PBE0-D3(BJ)": 275.3, "r²SCAN-D4": 268.2, "ωB97M(2)": 289.6, "CCSD(T)": 280.5}, {"member": "SbCl2(NHMe) (X = NHMe, methylamido)", "ωB97M-V": 256.3, "PBE0-D3(BJ)": 248.7, "r²SCAN-D4": 239.4, "ωB97M(2)": 267.3, "CCSD(T)": 261.3}, {"member": "SbCl2(NHtBu) (X = NHtBu, tert-butylamido)", "ωB97M-V": 262.5, "PBE0-D3(BJ)": 255.9, "r²SCAN-D4": 245.6, "ωB97M(2)": 273.7, "CCSD(T)": 267.9}, {"member": "SbCl2(NMe2) (X = NMe2, dimethylamido)", "ωB97M-V": 231.5, "PBE0-D3(BJ)": 224.5, "r²SCAN-D4": 213.6, "ωB97M(2)": 245.1, "CCSD(T)": 240.7}, {"member": "SbCl2(NEtMe) (X = NEtMe, ethylmethylamido)", "ωB97M-V": 230.4, "PBE0-D3(BJ)": 223.6, "r²SCAN-D4": 212.2, "ωB97M(2)": 244.2, "CCSD(T)": 240.5}, {"member": "SbCl2(NEt2) (X = NEt2, diethylamido)", "ωB97M-V": 228.6, "PBE0-D3(BJ)": 221.9, "r²SCAN-D4": 209.6, "ωB97M(2)": 242.5, "CCSD(T)": 238.9}, {"member": "SbCl2(NiPr2) (X = NiPr2, diisopropylamido)", "ωB97M-V": 232.0, "PBE0-D3(BJ)": 223.9, "r²SCAN-D4": 209.9, "ωB97M(2)": 243.9, "CCSD(T)": 239.2}, {"member": "SbCl2(hmds) (X = hmds, bis(trimethylsilyl)amido)", "ωB97M-V": 305.8, "PBE0-D3(BJ)": 299.1, "r²SCAN-D4": 282.1, "ωB97M(2)": 318.4, "CCSD(T)": 315.2}, {"member": "SbCl2(OH) (X = OH, hydroxo)", "ωB97M-V": 352.5, "PBE0-D3(BJ)": 344.0, "r²SCAN-D4": 347.7, "ωB97M(2)": 360.9, "CCSD(T)": 352.9}, {"member": "SbCl2(OMe) (X = OMe, methoxo)", "ωB97M-V": 298.0, "PBE0-D3(BJ)": 286.1, "r²SCAN-D4": 285.6, "ωB97M(2)": 311.5, "CCSD(T)": 309.1}, {"member": "SbCl2(OEt) (X = OEt, ethoxo)", "ωB97M-V": 298.9, "PBE0-D3(BJ)": 287.0, "r²SCAN-D4": 286.2, "ωB97M(2)": 313.8, "CCSD(T)": 312.2}, {"member": "SbCl2(OiPr) (X = OiPr, isopropoxo)", "ωB97M-V": 309.4, "PBE0-D3(BJ)": 297.2, "r²SCAN-D4": 295.9, "ωB97M(2)": 323.2, "CCSD(T)": 320.5}, {"member": "SbCl2(OtBu) (X = OtBu, tert-butoxo)", "ωB97M-V": 300.5, "PBE0-D3(BJ)": 289.0, "r²SCAN-D4": 286.4, "ωB97M(2)": 313.4, "CCSD(T)": 311.1}, {"member": "SbCl2(OSiMe3) (X = OSiMe3, trimethylsiloxo)", "ωB97M-V": 372.9, "PBE0-D3(BJ)": 362.2, "r²SCAN-D4": 357.8, "ωB97M(2)": 384.8, "CCSD(T)": 382.7}, {"member": "SbCl2(SH) (X = SH, sulfanyl)", "ωB97M-V": 251.3, "PBE0-D3(BJ)": 255.1, "r²SCAN-D4": 250.9, "ωB97M(2)": 256.0, "CCSD(T)": 249.2}, {"member": "SbCl2(SMe) (X = SMe, methanethiolato)", "ωB97M-V": 241.4, "PBE0-D3(BJ)": 244.2, "r²SCAN-D4": 239.0, "ωB97M(2)": 248.5, "CCSD(T)": 244.0}], "agreement": {"margin": 4.0, "all methods": {"on_each_member's_sign": {"agree": 31, "disagree": 0}, "on_each_pair's_order": {"agree": 403, "disagree": 17, "too_close_to_tell": 45}}, "PBE0-D3(BJ) against ωB97M-V": {"on_each_member's_sign": {"agree": 31, "disagree": 0}, "on_each_pair's_order": {"agree": 428, "disagree": 4, "too_close_to_tell": 33}, "mean_difference": -5.59, "mean_absolute_difference_as_percent_of_the_mean_size": 3.0, "mean_absolute_difference_in_changes_between_members_as_percent_of_their_mean_size": 12.4}, "r²SCAN-D4 against ωB97M-V": {"on_each_member's_sign": {"agree": 31, "disagree": 0}, "on_each_pair's_order": {"agree": 413, "disagree": 13, "too_close_to_tell": 39}, "mean_difference": -13.6, "mean_absolute_difference_as_percent_of_the_mean_size": 5.9, "mean_absolute_difference_in_changes_between_members_as_percent_of_their_mean_size": 21.0}, "ωB97M(2) against ωB97M-V": {"on_each_member's_sign": {"agree": 31, "disagree": 0}, "on_each_pair's_order": {"agree": 431, "disagree": 0, "too_close_to_tell": 34}, "mean_difference": 10.1, "mean_absolute_difference_as_percent_of_the_mean_size": 3.8, "mean_absolute_difference_in_changes_between_members_as_percent_of_their_mean_size": 7.8}, "CCSD(T) against ωB97M-V": {"on_each_member's_sign": {"agree": 31, "disagree": 0}, "on_each_pair's_order": {"agree": 425, "disagree": 0, "too_close_to_tell": 40}, "mean_difference": 5.73, "mean_absolute_difference_as_percent_of_the_mean_size": 2.4, "mean_absolute_difference_in_changes_between_members_as_percent_of_their_mean_size": 10.2}}}, {"quantity": "the length of the bond that breaks, in Å", "methods_and_checks": ["Relaxed in PBE0-D3(BJ), in the DFT code. On 33 measured gas-phase bond lengths, PBE0-D3(BJ) is off by a mean of 0.009 Å (0.5%), and passes the marks that were set beforehand."], "members": [{"member": "SbHCl2 (X = H)", "PBE0-D3(BJ)": 1.717}, {"member": "SbMeCl2 (X = Me)", "PBE0-D3(BJ)": 2.136}, {"member": "SbEtCl2 (X = Et)", "PBE0-D3(BJ)": 2.154}, {"member": "Sb(nPr)Cl2 (X = nPr, propyl)", "PBE0-D3(BJ)": 2.156}, {"member": "Sb(iPr)Cl2 (X = iPr, isopropyl)", "PBE0-D3(BJ)": 2.17}, {"member": "Sb(iBu)Cl2 (X = iBu, isobutyl)", "PBE0-D3(BJ)": 2.152}, {"member": "Sb(tBu)Cl2 (X = tBu, tert-butyl)", "PBE0-D3(BJ)": 2.187}, {"member": "Sb(CF3)Cl2 (X = CF3, trifluoromethyl)", "PBE0-D3(BJ)": 2.233}, {"member": "Sb(vinyl)Cl2 (X = vinyl, vinyl)", "PBE0-D3(BJ)": 2.118}, {"member": "SbPhCl2 (X = Ph)", "PBE0-D3(BJ)": 2.127}, {"member": "Sb(SiMe3)Cl2 (X = SiMe3, trimethylsilyl)", "PBE0-D3(BJ)": 2.612}, {"member": "SbFCl2 (X = F)", "PBE0-D3(BJ)": 1.898}, {"member": "SbCl2Br (X = Br)", "PBE0-D3(BJ)": 2.489}, {"member": "SbCl2I (X = I)", "PBE0-D3(BJ)": 2.706}, {"member": "SbCl2(NCO) (X = NCO, isocyanato)", "PBE0-D3(BJ)": 2.011}, {"member": "SbCl2(NH2) (X = NH2, amido)", "PBE0-D3(BJ)": 1.997}, {"member": "SbCl2(NHMe) (X = NHMe, methylamido)", "PBE0-D3(BJ)": 1.988}, {"member": "SbCl2(NHtBu) (X = NHtBu, tert-butylamido)", "PBE0-D3(BJ)": 1.987}, {"member": "SbCl2(NMe2) (X = NMe2, dimethylamido)", "PBE0-D3(BJ)": 1.989}, {"member": "SbCl2(NEtMe) (X = NEtMe, ethylmethylamido)", "PBE0-D3(BJ)": 1.985}, {"member": "SbCl2(NEt2) (X = NEt2, diethylamido)", "PBE0-D3(BJ)": 1.974}, {"member": "SbCl2(NiPr2) (X = NiPr2, diisopropylamido)", "PBE0-D3(BJ)": 1.98}, {"member": "SbCl2(hmds) (X = hmds, bis(trimethylsilyl)amido)", "PBE0-D3(BJ)": 2.002}, {"member": "SbCl2(OH) (X = OH, hydroxo)", "PBE0-D3(BJ)": 1.932}, {"member": "SbCl2(OMe) (X = OMe, methoxo)", "PBE0-D3(BJ)": 1.925}, {"member": "SbCl2(OEt) (X = OEt, ethoxo)", "PBE0-D3(BJ)": 1.923}, {"member": "SbCl2(OiPr) (X = OiPr, isopropoxo)", "PBE0-D3(BJ)": 1.919}, {"member": "SbCl2(OtBu) (X = OtBu, tert-butoxo)", "PBE0-D3(BJ)": 1.913}, {"member": "SbCl2(OSiMe3) (X = OSiMe3, trimethylsiloxo)", "PBE0-D3(BJ)": 1.906}, {"member": "SbCl2(SH) (X = SH, sulfanyl)", "PBE0-D3(BJ)": 2.407}, {"member": "SbCl2(SMe) (X = SMe, methanethiolato)", "PBE0-D3(BJ)": 2.39}]}]}